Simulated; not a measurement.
{"reaction": "Ge(CF3)4 → Ge(CF3)3 + CF3", "what": "Loss of CF3 from tetrakis(trifluoromethyl)germane as a radical, in the gas", "ligands": {"CF3": "trifluoromethyl"}, "about": "Each species is calculated as one uncharged molecule in vacuum, in its lowest form found, whatever its form in a real solid, liquid or vapour. Molecules are chosen to fill series, and some have never been made.", "series": ["Loss of CF3 from M(CF3)4 as a radical, in the gas", "Loss of X from GeX4 as a radical, in the gas", "Loss of CF3 from Ge(CF3)Z3 as a radical, in the gas"], "method": {"program": "The DFT code, in Gaussian basis sets, with all electrons and scalar relativity (X2C).", "structures": "Shapes, conformers and spins were searched with the learned potential OrbMol-v2. The lowest few of each spin were then relaxed in PBE0-D3(BJ), which also gave the harmonic vibrations. That used x2c-TZVPPall on C and H, and the energies' basis on other atoms.", "energies": "Single points on those structures, each with a search for lower electronic states, in x2c-TZVPPall (quadruple zeta from K on) with added diffuse functions, and with no counterpoise correction. Open shells are unrestricted, and so is a singlet where that lowers it. Each species has the spin that is lowest in ωB97M-V, which is the main method. ωB97M(2) is a double hybrid.", "CCSD(T)": "On restricted Hartree–Fock orbitals, in x2c-TZVPPall, plus MP2's change on going to x2c-QZVPPall with added diffuse functions. Hf to Hg instead have cc-pwCVTZ-PP and cc-pwCVQZ-PP, with core potentials. The valence is correlated, with any shells just under it, and the rest is frozen. It isn't extrapolated to a complete basis.", "thermal_terms": "An ideal gas at 1 bar, of rigid rotors with PBE0-D3(BJ)'s unscaled harmonic vibrations. The entropy of modes under about 100 cm⁻¹ is damped by Grimme's formula. Only one conformer counts, so entropies and free energies of floppy molecules are rough. All the methods share these terms, and the spin–orbit shift.", "charges_and_bond_orders": "Intrinsic charges and spin populations come from the DFT code's own form of intrinsic atomic orbitals, and bond orders are Wiberg–Mayer indices in similar orbitals.", "spin_orbit_coupling": "Only degenerate radicals' first-order lowering is counted, from their PBE0 orbitals, or for a free atom from the DFT code's built-in PBE atom."}, "check_against_measurements": "On 36 measured main-group bond enthalpies (nearly all to H, halogens or alkyls, and none of them to Ga or In), ωB97M-V is off by a mean of 10 kJ/mol (3.1%), and passes the marks that were set beforehand. Its changes between like molecules are 18% off, and 40 of the 40 clear ones have the right sign. The other methods' mean errors are PBE0-D3(BJ) 4.7% on 39, r²SCAN-D4 5.4% on 39, ωB97M(2) 3.3%, CCSD(T) 3.3% on 38. Cases that the two ωB97M functionals were probably fitted to don't count for those.", "check_of_the_search": "Of 139 random reactions that were searched again, with 2.5 times the effort and other random starts, 0 of 263 species and 2 of 32 saddles came out over 4 kJ/mol lower. The largest fall in a barrier was 41 kJ/mol (13%). The reaction enthalpies moved by a mean of 0.1 kJ/mol (0.04%). That leaves out 1 whose repeat hadn't ended.", "products_less_reactants": {"enthalpy_at_298_K_kJ_per_mol": {"ωB97M-V": 306.5, "PBE0-D3(BJ)": 286.4, "r²SCAN-D4": 278.7, "ωB97M(2)": 310.8, "CCSD(T)": 310.0}, "agreement": "The 5 values agree on its sign. They span 32 kJ/mol, or 10% of ωB97M-V's.", "its_parts_kJ_per_mol": {"ωB97M-V electronic energy": 313.0, "spin–orbit shift": 0.0, "PBE0-D3(BJ) zero-point energy": -6.5, "heating to 298 K": 0.0}, "PBE0-D3(BJ)_entropy_at_298_K_J_per_mol_K": 202, "ωB97M-V_Gibbs_energy_at_1_bar_kJ_per_mol": {"298 K": 246, "500 K": 203, "700 K": 160}, "D3(BJ)_dispersion's_part_of_PBE0's_value_kJ_per_mol": 9.9}, "the_broken_bond_in_PBE0-D3(BJ)": {"ligand": "CF3", "distances_Å": {"Ge–C": 2.005}, "bond_order": 0.83, "relaxed_force_constant_N_per_m": 228, "ligand's_intrinsic_charge_e": -0.18, "ligand's_Bader_charge_e": -0.39, "electronic_energy_to_part_the_unrelaxed_fragments_kJ_per_mol": 306, "their_relaxation_afterwards_kJ_per_mol": {"the rest": -2, "the ligand": -11}}, "ceilings_on_the_rate": {"method": "A rough ceiling, as no path was searched: the equilibrium constant, times the rate at which the two products would rejoin if every collision of hard spheres 5 Å across did so, and at most kT/h. A barrier to rejoining, a change of spin or the need to line up makes the real rate lower, perhaps by powers of ten. It's the forward rate alone, in the high-pressure limit, so a small molecule at a reactor's pressure can be far slower, and a surface far faster. The rates aren't checked against measurements, and an error of 10 kJ/mol changes one 8-fold at 300 °C. The methods share their entropies, whose error can be tenfold too, and isn't in the spread.", "200 °C": {"log10_of_the_rate_per_s": {"ωB97M-V": -13.3, "PBE0-D3(BJ)": -11.1, "r²SCAN-D4": -10.3, "ωB97M(2)": -13.8, "CCSD(T)": -13.7}, "spread_across_methods_in_powers_of_ten": 3.5, "in_ωB97M-V": {"set_by": "the products' parting", "ΔH_kJ_per_mol": 304, "log10_of_the_prefactor_of_exp(−ΔH/RT)_per_s": 20.2}}, "300 °C": {"log10_of_the_rate_per_s": {"ωB97M-V": -7.4, "PBE0-D3(BJ)": -5.6, "r²SCAN-D4": -4.9, "ωB97M(2)": -7.8, "CCSD(T)": -7.7}, "spread_across_methods_in_powers_of_ten": 2.9, "in_ωB97M-V": {"set_by": "the products' parting", "ΔH_kJ_per_mol": 303, "log10_of_the_prefactor_of_exp(−ΔH/RT)_per_s": 20.2}}, "400 °C": {"log10_of_the_rate_per_s": {"ωB97M-V": -3.3, "PBE0-D3(BJ)": -1.7, "r²SCAN-D4": -1.1, "ωB97M(2)": -3.6, "CCSD(T)": -3.5}, "spread_across_methods_in_powers_of_ten": 2.5, "in_ωB97M-V": {"set_by": "the products' parting", "ΔH_kJ_per_mol": 301, "log10_of_the_prefactor_of_exp(−ΔH/RT)_per_s": 20.1}}}, "species": [{"species": "Ge(CF3)4", "name": "tetrakis(trifluoromethyl)germane", "formula": "C4F12Ge", "spin": "singlet", "starts_relaxed": {"by the learned potential": 16, "by DFT, until clearly higher": 3}, "in_PBE0-D3(BJ)": {"bonds_to_the_centre": [{"ligand": "CF3", "count": 4, "distances_Å": {"Ge–C": 2.005}, "bond_order": 0.83, "relaxed_force_constant_N_per_m": 228, "ligand's_intrinsic_charge_e": -0.18}], "angles_degrees": {"C–Ge–C": [109]}, "centre's_charge_e": {"intrinsic": 0.71, "Bader": 1.54}, "dipole_moment_D": 0.0, "highest_filled_level_eV": -10.18, "orbital_gap_eV": 9.69, "zero_point_energy_kJ_per_mol": 148.4, "entropy_at_298_K_J_per_mol_K": 554, "strongest_harmonic_infrared_bands_[cm⁻¹,km/mol]": [[361, 117], [533, 4], [747, 18], [1157, 94], [1193, 2478]], "atoms_Å": "Ge 0.000 0.000 0.000; F 0.737 0.082 2.677; C 0.772 -0.795 1.671; F 2.043 -1.158 1.485; F 0.085 -1.878 2.044; F -2.416 0.344 1.328; C -1.667 1.019 0.453; F -1.371 2.204 0.993; F -2.404 1.237 -0.639; F -1.578 -2.079 -0.952; C -0.443 -1.465 -1.296; F -0.596 -0.980 -2.531; F 0.526 -2.382 -1.331; F 2.289 0.559 -1.472; C 1.339 1.242 -0.828; F 0.752 2.058 -1.707; F 1.932 1.995 0.101"}}, {"species": "Ge(CF3)3", "name": "tris(trifluoromethyl)germanium", "formula": "C3F9Ge", "spin": "doublet", "⟨S²⟩_in_ωB97M-V": 0.752, "starts_relaxed": {"by the learned potential": 16, "by DFT, until clearly higher": 3}, "in_PBE0-D3(BJ)": {"bonds_to_the_centre": [{"ligand": "CF3", "count": 3, "distances_Å": {"Ge–C": 2.027}, "bond_order": 0.83, "relaxed_force_constant_N_per_m": 203, "ligand's_intrinsic_charge_e": -0.18}], "angles_degrees": {"C–Ge–C": [107]}, "centre's_charge_e": {"intrinsic": 0.55, "Bader": 1.17}, "centre's_intrinsic_spin_population": 0.83, "dipole_moment_D": 1.52, "highest_filled_level_eV": -7.92, "orbital_gap_eV": 3.38, "zero_point_energy_kJ_per_mol": 109.6, "entropy_at_298_K_J_per_mol_K": 493, "strongest_harmonic_infrared_bands_[cm⁻¹,km/mol]": [[335, 58], [1126, 422], [1144, 240], [1179, 1360], [1191, 162]], "atoms_Å": "Ge 0.000 0.000 0.000; F -2.490 1.286 -0.081; C -1.741 0.639 0.818; F -2.461 -0.384 1.286; F -1.507 1.474 1.834; F 1.749 1.992 0.914; C 1.181 1.631 -0.239; F 2.158 1.383 -1.117; F 0.479 2.675 -0.692; F 0.584 -1.405 -2.354; C -0.434 -0.701 -1.852; F -1.506 -1.497 -1.820; F -0.693 0.300 -2.700"}}, {"species": "CF3", "name": "trifluoromethyl radical", "formula": "CF3", "smiles": "F[C](F)F", "spin": "doublet", "⟨S²⟩_in_ωB97M-V": 0.752}], "run_times": ["search over shapes, conformers and spins, with the learned potential OrbMol-v2, 3 runs (4 to 17 atoms): 13 to 41 s each on 4 vCPUs (AMD EPYC).", "PBE0-D3(BJ) relaxations and vibrations, in the DFT code, 2 runs (13 to 17 atoms): 662 to 691 s each on 8 vCPUs (AMD EPYC).", "single points in four functionals, with PBE0's charges and bond orders, in the DFT code, 2 runs (13 to 17 atoms): 79 to 152 s each on 8 vCPUs (AMD EPYC).", "PBE0-D3(BJ) relaxations and vibrations, in the DFT code (4 atoms): 25 s on 4 vCPUs (AMD EPYC).", "single points in four functionals, with PBE0's charges and bond orders, in the DFT code (4 atoms): 10 s on 4 vCPUs (AMD EPYC).", "CCSD(T) in a triple-zeta basis, and MP2 in a quadruple-zeta one, in the DFT code, 2 runs (13 to 17 atoms): 40 to 49 s each on one H200.", "CCSD(T) in a triple-zeta basis, and MP2 in a quadruple-zeta one, in the DFT code (4 atoms): 17 s on 4 vCPUs (AMD EPYC).", "PBE0-D3(BJ) single points of the two unrelaxed fragments, in the DFT code (13 atoms): 16 s on 8 vCPUs (AMD EPYC)."]}